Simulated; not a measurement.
{"reaction": "[Co(H₂O)₆]²⁺ + C₉H₆NO⁻ ⇌ [Co(C₉H₆NO)(H₂O)₄]⁺ + 2 H₂O", "what": "Binding of C₉H₆NO⁻, to give Co(II) with 1 × 8-hydroxyquinolinate, at a net charge of +1", "ligand": {"name": "8-hydroxyquinolinate", "as_a_neutral_molecule": "C₉H₇NO", "SMILES_without_its_movable_protons,_and_with_its_donors_numbered": "[O-:1]c1cccc2ccc[n:2]c12"}, "about": "An equilibrium in water at 25 °C and infinite dilution, of the sort that decides what wet etches, cleans and polishes dissolve and keep in solution. A complex here has one central atom, and is given in its lowest form found, with whatever number of bound waters that has. Ions and ligands are crossed to fill series, so many of these species would really precipitate, polymerise or react further, or form too slowly to be seen, and none of that is considered.", "series": ["Binding of C₉H₆NO⁻, to give M(II) with 1 × 8-hydroxyquinolinate, at a net charge of +1", "Binding of L, with a charge of −1, to give Co(II) with 1 × L, at a net charge of +1", "Binding of C₉H₆NO⁻, to give Co(II) with n × 8-hydroxyquinolinate, at a net charge of +2 − n"], "method": {"solvent": "There are two models of the water, both inside a continuum. The fuller one gives each solute 12 explicit outer waters, beyond any that are bound to its centre. The other has no outer waters. The continuum has no hydrogen bonds, and hydrates small or highly charged ions too weakly, so without outer waters a reaction that neutralises charge is often too favourable by many powers of ten.", "structures": "The learned potential OrbMol-v2, with a cheap continuum and corrections from DFT, searched the number of bound waters, the donors, the protons' places, the shape and the conformation. The lowest forms were then relaxed in B3LYP-D4 by PySCF, in C-PCM water with SMD's radii, with def2-SVP on H to F, def2-TZVP on heavier atoms (less the main groups' f functions), and diffuse functions on N, chalcogens and halogens. They were ranked by their free energy in ωB97M-V, the main method, less 8 kJ/mol for each bound water, which is our estimate of its gain from outer waters. The lowest was given outer waters, as were any close second and any likely form with one or two more bound waters, which may last only among outer ones. The lowest of those was then taken, by that method and the potential's vibrations, or by DFT's own where those were in doubt. It's used in every method. The model with no outer waters uses the form from which that cluster was begun, which needn't be its own lowest. Except under its clusters, a species is described below as it is with no outer waters.", "outer_waters": "The learned potential searched about 250 arrangements of the outer waters on that form, and B3LYP-D4 relaxed the whole of the likeliest cluster in which the solute keeps its protons and ligands. Its vibrations are from one-sided differences of DFT's forces, less the potential's estimate of their anharmonic error. A solute X has the chemical potential of X(H₂O)₁₂, less that of (H₂O)₁₂ at a twelfth of the liquid's concentration. One minimum so stands for the liquid's many arrangements. Bound waters may come off as it relaxes, which leaves more than 12 outer ones, and those further ones are subtracted at water's own chemical potential. The solute's conformation isn't searched again among the waters, so it may keep an inner hydrogen bond that they would really open. A free ligand, or an ion with only water's ligands, usually has the mean of two or three independent searches. Any CCSD(T) value with outer waters is ωB97M-V's, plus what CCSD(T) changes in the reaction without them, in which each proton is for this counted as H₃O⁺ less H₂O. There is none if a species has another form among the waters.", "free_energies": "All methods share the terms for nuclear motion: a rigid rotor with B3LYP-D4's unscaled harmonic vibrations, from differences of its forces, with Grimme's free-rotor entropy for modes under about 100 cm⁻¹. Small imaginary wavenumbers, which waters' nearly free turns often give, count as real. The terms include the spin's multiplicity and the symmetry number, which for a complex and its clusters is that of its donors on the nearest ideal polyhedron, halved if it's chiral and its ligand isn't. A linear complex has the whole molecule's, if that is larger. Other forms, conformers and orbital degeneracy aren't counted. Solutes are at 1 mol/L, and water is the pure liquid.", "energies": "Final energies are single points by PySCF, in the def2-TZVPD basis with density fitting, in SMD's continuum of water at 25 °C, with SMD18's radii for Br and I and at least 2 Å for each metal. Elements past Kr have def2's scalar-relativistic core potentials, and there is no other relativity, no spin–orbit coupling and no counterpoise correction. The second continuum is C-PCM, with 1.2 times the van der Waals radii (1.32 Å for H, and at least 2.4 Å for metals) and no surface tensions. The values in a vacuum are on the same structures. There most ions with two or more negative charges don't bind their last electrons, which only the basis holds in. ωB97M-V was repeated in def2-QZVPPD, as a check of the basis. Psi4 repeated ωB97M-V as a second code, with PCMSolver's IEF-PCM on the same spheres, in the median of five tilings. It began from PySCF's orbitals in a small basis, and took from PySCF SMD's surface tensions and any core potentials' integrals. Open shells are unrestricted. Several fillings of the centre's open shell were tried where its levels lie close.", "water": "With outer waters, a water molecule's chemical potential is the step from (H₂O)₁₂ to (H₂O)₁₃, by the means of about 16 searches of each. Without them, it's that of one molecule in the continuum, at 55.34 mol/L.", "properties": "Charges, spins and Wiberg's bond orders are of ωB97M-V's orbitals in SMD, in intrinsic atomic orbitals that are built on the free atoms' Hartree–Fock orbitals. The frontier levels are that calculation's too, where the lowest empty one is often a diffuse state, and the dipole is about the centre of mass.", "tests": "Of 464 species that were searched again with twice the starts, 13 came out over 14 kJ/mol lower with outer waters, which is 2.5 powers of ten in a constant, and 13 as much higher. The largest fall was 25 kJ/mol. Of 925 searches of outer waters on ions that had several, 1 ended over 25 kJ/mol above their middle one, or the lower of two. Such a stray is left out, but wouldn't be noticed in a complex with a ligand, which nearly always has only one. In 189 reactions with no outer waters, ωB97M-V/def2-QZVPPD was 2.9 kJ/mol from the main method on average (4.2% of their free energies' mean size). In 189 reactions with no outer waters, ωB97M-V by Psi4 was 0.9 kJ/mol from the main method on average (1.3% of their free energies' mean size).", "runs": "The runs below include those on rival forms, whose warnings needn't apply to the forms that are used."}, "results": [{"model": "with 12 outer waters", "equation": "[Co(H₂O)₆]²⁺ + C₉H₆NO⁻ ⇌ [Co(C₉H₆NO)(H₂O)₄]⁺ + 2 H₂O", "known_error": "Against 553 binding constants that were measured, or follow from measured constants, ωB97M-V's values with 12 outer waters were 2.5 powers of ten off on average (50% of their mean size), with a mean error of +1.8. The other methods' average misses were: PBE0-D3(BJ) 3.3, r²SCAN-D4 2.9, CCSD(T) 2.5 (on 131). Between like-charged cases that differ only in the ion or the ligand, the 2741 changes were off by 67% of their measured mean size, and 92% of the 1754 of a power of ten or more had the right sign. Within one oxidation state, the 2708 changes were off by 67% of their measured mean size, and 92% of the 1736 of a power of ten or more had the right sign. The check of ωB97M-V, whose marks were 2 powers of ten, 50% and 85%, was missed. For the 172 with a ligand that we class, like this one, as binding by two donors, the mean error was +2.3, with a standard deviation of 1.8. For the 137 with this case's charges, the mean error was +1.3, with a standard deviation of 2.0. For the 52 with this ion, the mean error was +2.8, with a standard deviation of 2.4. For the 4 with this ligand, the mean error was +1.2.", "scatter": "Independent searches of one solute's outer waters scatter by about 6 kJ/mol, which here is a standard deviation of about 1.3 in the value.", "log₁₀ K of binding": {"ωB97M-V": 12.3, "PBE0-D3(BJ)": 13.7, "r²SCAN-D4": 13.0}, "agreement": "The 3 methods agree in sign, and span 1.4, or 11% of ωB97M-V's value. They share the structures and the model of the water, whose errors aren't in that spread."}, {"model": "with no outer waters", "equation": "[Co(H₂O)₆]²⁺ + C₉H₆NO⁻ ⇌ [Co(C₉H₆NO)(H₂O)₄]⁺ + 2 H₂O", "known_error": "Against 553 binding constants that were measured, or follow from measured constants, ωB97M-V's values with no outer waters were 9.3 powers of ten off on average (185% of their mean size), with a mean error of +9.3. The other methods' average misses were: PBE0-D3(BJ) 10.0, r²SCAN-D4 10.1, LC-ωPBE-D3(BJ) 10.4, CCSD(T) 9.1 (on 188). Between like-charged cases that differ only in the ion or the ligand, the 2741 changes were off by 121% of their measured mean size, and 93% of the 1754 of a power of ten or more had the right sign. Within one oxidation state, the 2708 changes were off by 120% of their measured mean size, and 93% of the 1736 of a power of ten or more had the right sign. The check of ωB97M-V, whose marks were 2 powers of ten, 50% and 85%, was missed. For the 172 with a ligand that we class, like this one, as binding by two donors, the mean error was +9.8, with a standard deviation of 4.6. For the 137 with this case's charges, the mean error was +7.7, with a standard deviation of 4.2. For the 52 with this ion, the mean error was +7.8, with a standard deviation of 5.1. For the 4 with this ligand, the mean error was +11.1.", "log₁₀ K of binding": {"ωB97M-V": 16.7, "PBE0-D3(BJ)": 17.4, "r²SCAN-D4": 17.5, "LC-ωPBE-D3(BJ)": 18.7}, "agreement": "The 4 methods agree in sign, and span 2.0, or 12% of ωB97M-V's value. They share the structures and the model of the water, whose errors aren't in that spread.", "in_another_continuum": {"ωB97M-V in C-PCM": 21.3}, "repeats": {"ωB97M-V": 16.75, "ωB97M-V/def2-QZVPPD": 16.43, "ωB97M-V by Psi4": 16.76}}], "free_energy's_parts_kJ_per_mol": {"ωB97M-V energy in a vacuum": -910.9, "ωB97M-V SMD solvation": 824.2, "B3LYP-D4 nuclear motion, with spin and symmetry": -8.9, "total with no outer waters": -95.6, "ωB97M-V change to the model with outer waters": 25.1, "total with 12 outer waters": -70.5}, "species": [{"species": "[Co(H₂O)₆]²⁺", "spin": "quartet", "spins_tried": ["quartet"], "ωB97M-V_⟨S²⟩": 3.754, "coordination_number": 6, "shape": "octahedral", "bonds_to_the_centre": [{"donor": "H₂O", "B3LYP-D4_lengths_Å": [2.112, 2.113, 2.113, 2.126, 2.126, 2.126], "ωB97M-V_bond_orders": [0.16, 0.16, 0.16, 0.16, 0.16, 0.16]}], "ωB97M-V_charges_e": {"Co": 1.44, "H₂O, on average": 0.09}, "ωB97M-V_spin_on_the_centre": 2.8, "most_positive_proton": {"on": "O", "ωB97M-V_charge_e": 0.436, "B3LYP-D4_bond_length_Å": 0.971}, "ωB97M-V_levels_eV": {"highest filled": -10.672, "lowest empty": 0.311}, "ωB97M-V_dipole_D": 8.37, "ωB97M-V_SMD_solvation_energy_kJ_per_mol": -928.8, "B3LYP-D4_zero_point_energy_kJ_per_mol": 384.8, "B3LYP-D4_symmetric_stretch_of_the_bonds_to_the_centre_cm⁻¹": 346, "symmetry_number": 24, "searched": {"relaxations by the learned potential": 396, "constitutions ranked by DFT": 13, "forms that DFT began to relax": 12}, "other_forms": [{"form": "[Co(H₂O)₅]²⁺", "spin": "quartet", "shape": "trigonal bipyramidal", "donors": {"H₂O": 5}, "free_energy_above_it_with_no_outer_waters_kJ_per_mol": {"ωB97M-V": 27.5, "PBE0-D3(BJ)": 23.6, "r²SCAN-D4": 29.8, "LC-ωPBE-D3(BJ)": 21.7}}], "its_clusters_with_outer_waters": [{"hydrogen_bonds_given_to_the_outer_waters": 12, "hydrogen_bonds_taken_from_them": 6, "ωB97M-V_charge_on_them_e": 0.52, "B3LYP-D4_bonds_to_the_centre_Å": {"H₂O": [2.138, 2.142, 2.143, 2.153, 2.156, 2.156]}, "ωB97M-V_chemical_potential_less_that_with_no_outer_waters_kJ_per_mol": -12.3}, {"hydrogen_bonds_given_to_the_outer_waters": 12, "hydrogen_bonds_taken_from_them": 3, "ωB97M-V_charge_on_them_e": 0.63, "B3LYP-D4_bonds_to_the_centre_Å": {"H₂O": [2.072, 2.134, 2.137, 2.148, 2.15, 2.172]}, "ωB97M-V_chemical_potential_less_that_with_no_outer_waters_kJ_per_mol": -23.4}, {"hydrogen_bonds_given_to_the_outer_waters": 12, "hydrogen_bonds_taken_from_them": 4, "ωB97M-V_charge_on_them_e": 0.59, "B3LYP-D4_bonds_to_the_centre_Å": {"H₂O": [2.073, 2.13, 2.151, 2.156, 2.162, 2.167]}, "ωB97M-V_chemical_potential_less_that_with_no_outer_waters_kJ_per_mol": -14.9}]}, {"species": "C₉H₆NO⁻", "spin": "singlet", "ωB97M-V_most_negative_donor's_charge_e": -0.83, "ωB97M-V_levels_eV": {"highest filled": -7.036, "lowest empty": 0.799}, "ωB97M-V_dipole_D": 12.51, "ωB97M-V_SMD_solvation_energy_kJ_per_mol": -272.2, "B3LYP-D4_zero_point_energy_kJ_per_mol": 333.5, "symmetry_number": 1, "searched": {"relaxations by the learned potential": 132, "constitutions ranked by DFT": 1, "forms that DFT began to relax": 2}, "its_clusters_with_outer_waters": [{"hydrogen_bonds_given_to_the_outer_waters": 0, "hydrogen_bonds_taken_from_them": 4, "ωB97M-V_charge_on_them_e": -0.4, "ωB97M-V_chemical_potential_less_that_with_no_outer_waters_kJ_per_mol": -20.0}, {"hydrogen_bonds_given_to_the_outer_waters": 0, "hydrogen_bonds_taken_from_them": 4, "ωB97M-V_charge_on_them_e": -0.38, "ωB97M-V_chemical_potential_less_that_with_no_outer_waters_kJ_per_mol": -22.4}, {"hydrogen_bonds_given_to_the_outer_waters": 0, "hydrogen_bonds_taken_from_them": 4, "ωB97M-V_charge_on_them_e": -0.4, "ωB97M-V_chemical_potential_less_that_with_no_outer_waters_kJ_per_mol": -19.9}]}, {"species": "[Co(C₉H₆NO)(H₂O)₄]⁺", "spin": "quartet", "spins_tried": ["quartet"], "ωB97M-V_⟨S²⟩": 3.755, "coordination_number": 6, "shape": "octahedral", "opposite_each_other": ["H₂O and H₂O", "H₂O and phenolic O of C₉H₆NO", "H₂O and ring N of C₉H₆NO"], "bonds_to_the_centre": [{"donor": "phenolic O of C₉H₆NO", "B3LYP-D4_lengths_Å": [2.029], "ωB97M-V_bond_orders": [0.23]}, {"donor": "ring N of C₉H₆NO", "B3LYP-D4_lengths_Å": [2.105], "ωB97M-V_bond_orders": [0.21]}, {"donor": "H₂O", "B3LYP-D4_lengths_Å": [2.155, 2.158, 2.166, 2.167], "ωB97M-V_bond_orders": [0.14, 0.14, 0.14, 0.14]}], "ωB97M-V_charges_e": {"Co": 1.4, "C₉H₆NO": -0.73, "H₂O, on average": 0.08}, "ωB97M-V_spin_on_the_centre": 2.78, "most_positive_proton": {"on": "O", "ωB97M-V_charge_e": 0.432, "B3LYP-D4_bond_length_Å": 0.971}, "ωB97M-V_levels_eV": {"highest filled": -7.65, "lowest empty": 0.246}, "ωB97M-V_dipole_D": 13.47, "ωB97M-V_SMD_solvation_energy_kJ_per_mol": -315.2, "B3LYP-D4_zero_point_energy_kJ_per_mol": 597.3, "symmetry_number": 1, "searched": {"relaxations by the learned potential": 144, "constitutions ranked by DFT": 26, "forms that DFT began to relax": 9}, "other_forms": [{"form": "[Co(C₉H₆NO)(H₂O)₃]⁺", "spin": "quartet", "shape": "trigonal bipyramidal", "donors": {"phenolic O of C₉H₆NO": 1, "ring N of C₉H₆NO": 1, "H₂O": 3}, "free_energy_above_it_with_no_outer_waters_kJ_per_mol": {"ωB97M-V": 13.6, "PBE0-D3(BJ)": 8.8, "r²SCAN-D4": 13.1, "LC-ωPBE-D3(BJ)": 6.9}}], "B3LYP-D4_harmonic_wavenumbers_cm⁻¹": "34 49 71 87 90 108 108 116 130 140 147 149 174 188 190 202 214 256 275 278 287 322 373 389 392 395 435 456 487 503 510 515 532 546 570 582 613 621 669 750 770 812 813 865 902 924 977 1009 1026 1063 1082 1118 1141 1179 1241 1256 1321 1355 1413 1430 1444 1494 1539 1579 1579 1582 1590 1622 1631 1653 3173 3188 3189 3195 3198 3215 3753 3753 3755 3757 3830 3830 3831 3831", "B3LYP-D4_atoms_Å": "Co 0.000 0.000 0.000; O 1.505 0.663 1.188; C 2.669 0.120 0.905; C 3.850 0.383 1.608; C 5.068 -0.234 1.245; C 5.157 -1.121 0.185; C 3.988 -1.423 -0.562; C 3.957 -2.315 -1.668; C 2.771 -2.548 -2.334; C 1.597 -1.892 -1.901; N 1.596 -1.056 -0.875; C 2.754 -0.805 -0.200; H 3.817 1.079 2.449; H 5.965 0.003 1.824; H 6.104 -1.591 -0.087; H 4.881 -2.810 -1.979; H 2.722 -3.229 -3.186; H 0.642 -2.061 -2.406; O -0.435 -1.776 1.162; O 0.216 1.650 -1.387; O -1.652 -0.642 -1.232; O -1.488 1.092 1.113; H 0.328 -2.119 1.654; H -1.138 -1.667 1.823; H -0.410 2.381 -1.261; H 1.096 2.059 -1.370; H -1.883 -0.021 -1.941; H -1.516 -1.494 -1.676; H -2.367 1.124 0.702; H -1.262 2.016 1.308", "its_clusters_with_outer_waters": [{"hydrogen_bonds_given_to_the_outer_waters": 8, "hydrogen_bonds_taken_from_them": 6, "ωB97M-V_charge_on_them_e": 0.17, "B3LYP-D4_bonds_to_the_centre_Å": {"phenolic O of C₉H₆NO": [2.073], "ring N of C₉H₆NO": [2.109], "H₂O": [2.135, 2.165, 2.181, 2.198]}, "ωB97M-V_chemical_potential_less_that_with_no_outer_waters_kJ_per_mol": -30.6}], "the_first_cluster's_B3LYP-D4_atoms_Å": "Co 0.000 0.000 0.000; O 1.492 0.908 1.116; C 2.703 0.423 0.863; C 3.867 0.904 1.456; C 5.127 0.342 1.142; C 5.254 -0.704 0.246; C 4.092 -1.231 -0.377; C 4.107 -2.309 -1.302; C 2.925 -2.761 -1.851; C 1.712 -2.132 -1.487; N 1.669 -1.123 -0.634; C 2.821 -0.665 -0.068; H 3.797 1.728 2.170; H 6.018 0.750 1.626; H 6.230 -1.134 0.009; H 5.061 -2.773 -1.566; H 2.907 -3.590 -2.561; H 0.762 -2.465 -1.909; O -0.389 -1.552 1.481; O 0.287 1.332 -1.644; O -1.530 -0.946 -1.263; O -1.564 1.212 0.880; H 0.437 -1.813 1.967; H -0.976 -1.190 2.184; H -0.377 2.067 -1.724; H 1.197 1.725 -1.729; H -1.202 -0.943 -2.195; H -1.656 -1.891 -1.001; H -2.366 1.170 0.308; H -1.356 2.180 0.938; O 1.735 3.185 4.377; H 1.434 2.247 4.281; H 1.055 3.615 4.917; O -1.050 3.877 0.869; H -1.547 4.425 1.494; H -0.105 3.866 1.190; O 1.809 -1.997 3.024; H 1.637 -1.136 3.470; H 1.669 -2.669 3.708; O 1.481 3.517 1.628; H 1.597 3.553 2.606; H 1.480 2.538 1.425; O 3.440 4.179 -0.127; H 3.276 5.074 -0.463; H 2.750 4.032 0.570; O 1.020 0.594 3.753; H 1.167 0.750 2.782; H 0.055 0.432 3.814; O -1.572 -3.421 -0.140; H -2.417 -3.738 0.213; H -1.157 -2.908 0.593; O -3.408 1.010 -1.127; H -2.915 0.173 -1.301; H -4.347 0.779 -1.085; O 2.784 2.277 -1.978; H 3.046 2.965 -1.313; H 3.389 1.536 -1.821; O -1.689 3.189 -1.764; H -2.408 2.540 -1.621; H -1.527 3.571 -0.874; O -1.719 0.016 3.310; H -1.851 0.577 2.507; H -2.580 -0.046 3.750; O -0.358 -0.413 -3.676; H -0.954 0.012 -4.312; H -0.033 0.319 -3.100"}], "run_times": ["a search by a learned potential (OrbMol-v2, with a cheap continuum), with single points by B3LYP-D4 in C-PCM water in PySCF, 4 runs (3 to 22 atoms): 18 to 286 s each on 8 vCPUs (AMD EPYC).", "relaxation of the likeliest forms by B3LYP-D4 in C-PCM water, in PySCF, 3 runs (17 to 22 atoms): 82 to 1,046 s each on 8 vCPUs (AMD EPYC, Intel Xeon).", "a search by a learned potential (OrbMol-v2, with a cheap continuum), with single points and forces by B3LYP-D4 in C-PCM water in PySCF, 2 runs (22 to 33 atoms): 264 to 3,809 s each on 8 vCPUs (AMD EPYC, Intel Xeon).", "relaxation of the likeliest forms by B3LYP-D4 in C-PCM water, in PySCF (3 atoms): 17 s on 4 vCPUs (AMD EPYC).", "vibrations by B3LYP-D4 in C-PCM water, in PySCF (3 atoms): 5 s on 4 vCPUs (AMD EPYC).", "def2-TZVPD single points in PySCF, in four functionals in SMD water, and in ωB97M-V also in C-PCM and a vacuum, 6 runs (3 to 19 atoms): 11 to 529 s each on 4 vCPUs (AMD EPYC, Intel Xeon).", "vibrations by B3LYP-D4 in C-PCM water, in PySCF, 4 runs (16 to 27 atoms): 251 to 1,797 s each on 16 vCPUs (AMD EPYC, Intel Xeon).", "a search of outer waters by a learned potential (OrbMol-v2, with a cheap continuum), 7 runs (53 to 66 atoms): 682 to 1,677 s each on 32 vCPUs (AMD EPYC, Intel Xeon).", "relaxation with outer waters by B3LYP-D4 in C-PCM water, in PySCF, 6 runs (53 to 55 atoms): 499 to 1,806 s each on 16 vCPUs (AMD EPYC, Intel Xeon).", "vibrations with outer waters by B3LYP-D4 in C-PCM water, in PySCF, 21 runs (53 to 66 atoms): 1,474 to 5,534 s each on 32 vCPUs (AMD EPYC, Intel Xeon).", "def2-TZVPD single points in PySCF, in three functionals in SMD water, 3 runs (55 atoms): 1,372 to 1,709 s each on 16 vCPUs (AMD EPYC).", "def2-TZVPD single points in PySCF, in three functionals in SMD water, 4 runs (53 to 66 atoms): 649 to 2,417 s each on 32 vCPUs (AMD EPYC).", "relaxation of the likeliest forms by B3LYP-D4 in C-PCM water, in PySCF (33 atoms): 3,696 s on 16 vCPUs (AMD EPYC).", "def2-TZVPD single points in PySCF, in four functionals in SMD water, and in ωB97M-V also in C-PCM and a vacuum, 4 runs (27 to 30 atoms): 1,079 to 1,280 s each on 8 vCPUs (AMD EPYC).", "vibrations by B3LYP-D4 in C-PCM water, in PySCF (30 atoms): 1,431 s on 32 vCPUs (AMD EPYC).", "relaxation with outer waters by B3LYP-D4 in C-PCM water, in PySCF (66 atoms): 3,571 s on 32 vCPUs (AMD EPYC).", "ωB97M-V/def2-QZVPPD single point in SMD water, in PySCF, 2 runs (17 to 19 atoms): 233 to 261 s each on 8 vCPUs (Intel Xeon).", "ωB97M-V/def2-QZVPPD single point in SMD water, in PySCF (30 atoms): 435 s on 32 vCPUs (AMD EPYC).", "ωB97M-V/def2-QZVPPD single point in SMD water, in PySCF (3 atoms): 8 s on 4 vCPUs (AMD EPYC)."]}